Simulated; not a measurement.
{"formula": "YScCo2Al", "space_group": "Imm2", "property": "magnetocrystalline anisotropy and orbital moments", "method": {"name": "r²SCAN with spin–orbit coupling, in the projected form, by second variation, summed by tetrahedra, without the spins' canting", "program": "dft", "known_error": "On 20 ferromagnetic metals in our tests, given their measured structures and orders, it had the measured easy direction for 16 and the anisotropy constant within a factor of two for 10, but another order can reverse its sign. r²SCAN has no unique form for spins that can tilt. On 60 random magnets with small cells, in the DFT code but with smearing, older PAW data and coarser k-meshes, the spin–orbit part in its multicollinear form, which we trust less, differed from the projected form's by a median of 21%, and had the other sign for 6."}, "notes": ["The anisotropy is for 0 K, and includes the dipolar energy. We haven't tested the orbital moments against measurements.", "The remaining notes are on the crystal's structure and ground state.", "r²SCAN puts the magnetic metals Cr, Fe and Co too low in energy beside many of their compounds, so one that has been made can seem unstable, most of all where that element is among its competing phases.", "r²SCAN can give a metal moments that are too large, or that the real one lacks, and can choose the wrong order."], "structure": {"cell": {"a": 4.065, "b": 5.242, "c": 8.161}, "sites": [["Y", "2a", 0, 0, 0], ["Sc", "2a", 0, 0, 0.4122], ["Co", "4d", 0, 0.2845, 0.7091], ["Al", "2b", 0, 0.5, 0.2048]], "relaxed_in": "r²SCAN", "starting_structure": "a calculated one from the Open Quantum Materials Database"}, "values": {"anisotropy_constant_MJ_per_m3": 0.051, "anisotropy_energy_meV_per_magnetic_atom": 0.014, "easy_axis": "[−0.56 1 0]", "hard_axis": "c", "direction_is_clear_of_the_k_point_error": true, "orbital_moments_μB": {"spins along [−0.56 1 0]": {"Co": 0.058, "Al": 0.003}, "spins along [310]": {"Co": 0.053, "Al": -0.004}}}, "ground_state": {"method": "r²SCAN", "program": "dft", "energy_above_hull_meV_per_atom": 60, "magnetic_order": "antiferromagnetic"}, "notes_on_the_results": {"notes": ["In the calculated order, spins are parallel out to 2.26 Å, and opposed in all of the Co–Co pairs at 2.98 Å and in all at 4.06 Å. The real crystal's pattern can be another.", "Spin–orbit coupling is added to the collinear state by second variation. In r²SCAN the spin moments within atomic spheres are Co ±1.11 μB.", "The easiest direction is [−0.56 1 0]. Spins along [310] cost 0.0137 meV per magnetic atom more, and along c, the hardest, 0.0483. The barrier between the first two is K = 0.051 MJ/m³, to within about 0.006 from the k-points and how they are summed. The order has less symmetry than the crystal, and this is for the domain whose spins are reversed by the shortest step along [1 −1 1] and kept by that along [111].", "In meV per magnetic atom, the energy along [310] less that along [−0.56 1 0] is made of +0.0108 from spin–orbit coupling in second variation with smearing, −0.0011 from removing the smearing and +0.0041 from the dipolar fields between the atoms (without a sample's shape). Half the change in each element's spin–orbit energy is Y +0.0212, Sc +0.0025, Co −0.0136, Al +0.0006. That splits what two elements cause together equally between them, and would add up to the first part if second order were exact.", "Orbital moments are means over a site's atoms, projected on orthogonalised (Löwdin) atomic orbitals, in second variation, and positive where parallel to the atom's spin.", "The dipolar part is summed over the spin density of the run without spin–orbit coupling. It leaves out each atom's field on itself, taking an atom to be all the points that lie nearest to it. With touching spheres as the atoms, it would be +0.0050 meV per magnetic atom, in place of +0.0041.", "In its projected form, r²SCAN sees the spin density only along the direction that is being tested, so a tilt of the spins away from that direction has no exchange field. Symmetry lets the spins cant when they lie along some of these directions. The projected form leaves out the energy of that canting, which can exceed the whole anisotropy, and reverse its sign.", "The finest k-mesh has 1,960 points. The directions' energies are summed on it by tetrahedra, which have no smearing but converge more slowly with the k-mesh. The density, the spin and orbital moments and the elements' shares have a Gaussian smearing of 0.1 eV. The PAW data and the cutoff, of 561 eV, are the defaults of the DFT code."]}, "run_times": {"this_property": ["r²SCAN single point (10 atoms, 245 k-points, spin-polarised): 59 s on 8 vCPUs (Intel Xeon).", "NumPy and SciPy, dipolar sum over the spin density: 5 s on 8 vCPUs (Intel Xeon).", "r²SCAN single point with force-theorem magnetic anisotropy, continued from the converged state (10 atoms, 245 k-points, 1,960-point k-mesh for the non-self-consistent bands, spin-polarised): 7.2 min on 8 vCPUs (Intel Xeon).", "Together these used 66 vCPU-minutes."]}}